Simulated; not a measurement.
{"formula": "TlV4O10", "space_group": "P-1", "property": "electric field gradients and quadrupole couplings", "method": {"name": "r²SCAN+U (U = 1 eV on V)", "program": "dft", "known_error": "In our tests on 74 crystals, none a known magnet or with a U, 83 quadrupole couplings lay typically 10% from the measured ones, but small ones can be far off, and in four salts with nearly degenerate d orbitals Fe's Mössbauer splittings were mostly 1.6 to 3 times too large."}, "notes": ["The gradients are for atoms at rest. Vzz is the tensor's principal value of largest size. A coupling is the size of eQVzz/h, for the isotope's tabulated quadrupole moment Q (Stone, IAEA, INDC(NDS)-0833, 2021). A site's number counts its element's sites in the structure's order.", "Spin–orbit coupling is left out, which can move the gradients at and beside Tl. In our tests it moved some heavy elements' by next to nothing, and Bi's in Bi₂Se₃ by over half.", "We haven't compared a gradient at Tl1 and Tl2 with measurement, so the known error doesn't cover it.", "The gradients are those of the magnetic state, whose order, uneven filling of the orbitals or slight distortion can give a site a gradient or an asymmetry that the structure's symmetry forbids. Where it makes a site's atoms differ, the largest is given. An NQR line leaves out the hyperfine field of that order, which would split it.", "The remaining notes are on the crystal's structure and ground state.", "The crystal's structure is within 0.1 Å of space group C2/m.", "r²SCAN+U can choose the wrong magnetic order, or give one to a crystal that really has none.", "A U can give moments to a compound with one d electron that really has none, as it does the metal SrVO₃, and VO₂, whose ions really pair.", "With a U, an order of the d orbitals can distort a crystal far more than it really does."], "caution": "Some of these results are doubtful; see the notes after them.", "values": {"sites": {"Tl1": {"Vzz_1e21_V_per_m2": -3.0, "asymmetry": 0.44}, "Tl2": {"Vzz_1e21_V_per_m2": -2.89, "asymmetry": 0.62}, "V1": {"Vzz_1e21_V_per_m2": -2.34, "asymmetry": 0.47, "Vzz_axis": "towards a neighbouring O", "isotope": "51V", "quadrupole_coupling_size_MHz": 2.94, "highest_NQR_line_MHz": 0.616}, "V2": {"Vzz_1e21_V_per_m2": 1.58, "asymmetry": 0.2, "Vzz_axis": "at 83° to its shortest bond (to O)", "isotope": "51V", "quadrupole_coupling_size_MHz": 1.98, "highest_NQR_line_MHz": 0.423}, "V3": {"Vzz_1e21_V_per_m2": 6.09, "asymmetry": 0.43, "Vzz_axis": "towards a neighbouring O", "isotope": "51V", "quadrupole_coupling_size_MHz": 7.66, "highest_NQR_line_MHz": 1.61}, "V4": {"Vzz_1e21_V_per_m2": -1.86, "asymmetry": 0.44, "Vzz_axis": "along b", "isotope": "51V", "quadrupole_coupling_size_MHz": 2.34, "highest_NQR_line_MHz": 0.491}, "O1": {"Vzz_1e21_V_per_m2": -3.82, "asymmetry": 0.11, "isotope": "17O", "quadrupole_coupling_size_MHz": 2.36, "highest_NQR_line_MHz": 0.707}, "O2": {"Vzz_1e21_V_per_m2": -4.14, "asymmetry": 0.59, "isotope": "17O", "quadrupole_coupling_size_MHz": 2.56, "highest_NQR_line_MHz": 0.725}, "O3": {"Vzz_1e21_V_per_m2": -1.07, "asymmetry": 0.7, "isotope": "17O", "quadrupole_coupling_size_MHz": 0.663, "highest_NQR_line_MHz": 0.184}, "O4": {"Vzz_1e21_V_per_m2": 1.31, "asymmetry": 0.64, "isotope": "17O", "quadrupole_coupling_size_MHz": 0.813, "highest_NQR_line_MHz": 0.228}, "O5": {"Vzz_1e21_V_per_m2": -6.1, "asymmetry": 0.56, "isotope": "17O", "quadrupole_coupling_size_MHz": 3.78, "highest_NQR_line_MHz": 1.08}, "O6": {"Vzz_1e21_V_per_m2": -5.72, "asymmetry": 0.77, "isotope": "17O", "quadrupole_coupling_size_MHz": 3.54, "highest_NQR_line_MHz": 0.973}, "O7": {"Vzz_1e21_V_per_m2": -1.13, "asymmetry": 0.96, "isotope": "17O", "quadrupole_coupling_size_MHz": 0.7, "highest_NQR_line_MHz": 0.187}, "O8": {"Vzz_1e21_V_per_m2": 0.8, "asymmetry": 0.74, "isotope": "17O", "quadrupole_coupling_size_MHz": 0.497, "highest_NQR_line_MHz": 0.137}, "O9": {"Vzz_1e21_V_per_m2": -4.24, "asymmetry": 0.71, "isotope": "17O", "quadrupole_coupling_size_MHz": 2.63, "highest_NQR_line_MHz": 0.729}, "O10": {"Vzz_1e21_V_per_m2": -4.19, "asymmetry": 0.55, "isotope": "17O", "quadrupole_coupling_size_MHz": 2.59, "highest_NQR_line_MHz": 0.739}}}, "structure": {"cell": {"a": 6.077, "b": 7.295, "c": 9.832, "alpha": 90.04, "beta": 100.36, "gamma": 107.4}, "sites": [["Tl", "1a", 0, 0, 0], ["Tl", "1c", 0, 0.5, 0], ["V", "2i", 0.1781, 0.2944, 0.6575], ["V", "2i", 0.1786, 0.7955, 0.6548], ["V", "2i", 0.4084, 0.8527, 0.338], ["V", "2i", 0.41, 0.3531, 0.343], ["O", "2i", 0.1242, 0.7813, 0.4038], ["O", "2i", 0.133, 0.2825, 0.406], ["O", "2i", 0.1979, 0.7991, 0.8188], ["O", "2i", 0.2027, 0.3017, 0.8223], ["O", "2i", 0.2428, 0.563, 0.6284], ["O", "2i", 0.2442, 0.0587, 0.6289], ["O", "2i", 0.3177, 0.8317, 0.174], ["O", "2i", 0.3234, 0.3291, 0.1795], ["O", "2i", 0.4848, 0.6156, 0.3832], ["O", "2i", 0.4879, 0.1275, 0.3863]], "relaxed_in": "r²SCAN+U (U = 1 eV on V)", "starting_structure": "a calculated one from the Materials Project"}, "ground_state": {"method": "r²SCAN+U", "program": "dft", "energy_above_hull_meV_per_atom": 6, "magnetic_order": "ferromagnetic", "kind_of_order_is_decided_in_this_method": false}, "notes_on_the_results": {"notes": ["By Löwdin's projections, V1's d orbitals hold 3.22 electrons, and dxy + dx²−y² − (dxz + dyz)/2 − dz² is −0.05, with z along the axis of Vzz; V3's d orbitals hold 3.26 electrons, and dxy + dx²−y² − (dxz + dyz)/2 − dz² is +0.18, with z along the axis of Vzz; V4's d orbitals hold 3.18 electrons, and dxy + dx²−y² − (dxz + dyz)/2 − dz² is +0.13, with z along the axis of Vzz. These counts move charge from anions to cations, so they compare only between sites with like neighbours, and to about 0.03 electron. A positive imbalance makes Vzz more positive, but uneven p orbitals, which aren't counted, often outweigh it.", "Where the asymmetry is near 1, Vzz's sign and axis say little.", "The remaining notes are on the crystal's structure and ground state.", "The crystal's relaxation began in space group C2/m with 15 atoms in the primitive cell, and didn't keep that symmetry.", "The magnetic order is undecided, since the lowest states are too close to rank with confidence.", "The gap depends on the order: in r²SCAN+U and on the same k-points, another state, with opposed spins and no net moment, has a gap that is 0.05 eV wider.", "The electrons with a U may settle in several states, and this is the lowest that a search found in this cell."]}, "run_times": {"this_property": ["r²SCAN+U single point with electric field gradients (60 atoms, 160 k-points, spin-polarised): 4.1 min on 32 vCPUs (Intel Xeon).", "r²SCAN+U single point (60 atoms, 160 k-points, spin-polarised): 38 min on 32 vCPUs (Intel Xeon).", "Together these used 22 vCPU-hours."]}}